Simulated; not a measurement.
{"reaction": "[Co(H₂O)₆]³⁺ + NO₃⁻ ⇌ [Co(NO₃)(H₂O)₅]²⁺ + H₂O", "what": "Binding of NO₃⁻, to give Co(III) with 1 × nitrate, at a net charge of +2", "ligand": {"name": "nitrate", "as_a_neutral_molecule": "HNO₃", "SMILES_without_its_movable_protons,_and_with_its_donors_numbered": "[O-:1][N+]([O-:2])=[O:3]"}, "about": "An equilibrium in water at 25 °C and infinite dilution, of the sort that decides what wet etches, cleans and polishes dissolve and keep in solution. A complex here has one central atom, and is given in its lowest form found, with whatever number of bound waters that has. Ions and ligands are crossed to fill series, so many of these species would really precipitate, polymerise or react further, or form too slowly to be seen, and none of that is considered.", "series": ["Binding of NO₃⁻, to give M(III) with 1 × nitrate, at a net charge of +2", "Binding of L, with a charge of −1, to give Co(III) with 1 × L, at a net charge of +2", "Binding of NO₃⁻, to give Co(III) with n × nitrate, at a net charge of +3 − n"], "method": {"solvent": "There are two models of the water, both inside a continuum. The fuller one gives each solute 12 explicit outer waters, beyond any that are bound to its centre. The other has no outer waters. The continuum has no hydrogen bonds, and hydrates small or highly charged ions too weakly, so without outer waters a reaction that neutralises charge is often too favourable by many powers of ten.", "structures": "The learned potential OrbMol-v2, with a cheap continuum and corrections from DFT, searched the number of bound waters, the donors, the protons' places, the shape and the conformation. The lowest forms were then relaxed in B3LYP-D4 by PySCF, in C-PCM water with SMD's radii, with def2-SVP on H to F, def2-TZVP on heavier atoms (less the main groups' f functions), and diffuse functions on N, chalcogens and halogens. They were ranked by their free energy in ωB97M-V, the main method, less 8 kJ/mol for each bound water, which is our estimate of its gain from outer waters. The lowest was given outer waters, as were any close second and any likely form with one or two more bound waters, which may last only among outer ones. The lowest of those was then taken, by that method and the potential's vibrations, or by DFT's own where those were in doubt. It's used in every method. The model with no outer waters uses the form from which that cluster was begun, which needn't be its own lowest. Except under its clusters, a species is described below as it is with no outer waters.", "outer_waters": "The learned potential searched about 250 arrangements of the outer waters on that form, and B3LYP-D4 relaxed the whole of the likeliest cluster in which the solute keeps its protons and ligands. Its vibrations are from one-sided differences of DFT's forces, less the potential's estimate of their anharmonic error. A solute X has the chemical potential of X(H₂O)₁₂, less that of (H₂O)₁₂ at a twelfth of the liquid's concentration. One minimum so stands for the liquid's many arrangements. Bound waters may come off as it relaxes, which leaves more than 12 outer ones, and those further ones are subtracted at water's own chemical potential. The solute's conformation isn't searched again among the waters, so it may keep an inner hydrogen bond that they would really open. A free ligand, or an ion with only water's ligands, usually has the mean of two or three independent searches. Any CCSD(T) value with outer waters is ωB97M-V's, plus what CCSD(T) changes in the reaction without them, in which each proton is for this counted as H₃O⁺ less H₂O. There is none if a species has another form among the waters.", "free_energies": "All methods share the terms for nuclear motion: a rigid rotor with B3LYP-D4's unscaled harmonic vibrations, from differences of its forces, with Grimme's free-rotor entropy for modes under about 100 cm⁻¹. Small imaginary wavenumbers, which waters' nearly free turns often give, count as real. The terms include the spin's multiplicity and the symmetry number, which for a complex and its clusters is that of its donors on the nearest ideal polyhedron, halved if it's chiral and its ligand isn't. A linear complex has the whole molecule's, if that is larger. Other forms, conformers and orbital degeneracy aren't counted. Solutes are at 1 mol/L, and water is the pure liquid.", "stand_ins": "So it searched again, with a closed-shell element standing in for the centre, for the forms of [Co(NO₃)(H₂O)₅]²⁺. DFT relaxed both results with the real element, and the second was taken if it was clearly lower or a new form.", "energies": "Final energies are single points by PySCF, in the def2-TZVPD basis with density fitting, in SMD's continuum of water at 25 °C, with SMD18's radii for Br and I and at least 2 Å for each metal. Elements past Kr have def2's scalar-relativistic core potentials, and there is no other relativity, no spin–orbit coupling and no counterpoise correction. The second continuum is C-PCM, with 1.2 times the van der Waals radii (1.32 Å for H, and at least 2.4 Å for metals) and no surface tensions. The values in a vacuum are on the same structures. There most ions with two or more negative charges don't bind their last electrons, which only the basis holds in. CCSD(T) is a composite estimate of its basis limit in a vacuum, with ωB97M-V's solvation energy added: Hartree–Fock in quadruple zeta, MP2's correlation extrapolated from triple and quadruple zeta (both by PySCF), and Psi4's DLPNO-CCSD(T) less its local MP2 in triple zeta, with its normal cut-offs, but for a tight one on pairs and looser ones on triples. The bases are jun-cc-pV(n+d)Z for H, B to F and Al to Cl, cc-pwCVnZ for the d block, and aug-cc-pwCVnZ less its highest diffuse shell for the heavier p block, with core potentials from Cu on. The d block's outer cores and the heavier p block's d shells are correlated, and other cores are frozen. On 14 small reactions of ours, the local approximation was 0.014 eV (0.6% of their mean size) from canonical CCSD(T) on average, and at most 0.04 eV (3%), and bound every complex a little too weakly.", "water": "With outer waters, a water molecule's chemical potential is the step from (H₂O)₁₂ to (H₂O)₁₃, by the means of about 16 searches of each. Without them, it's that of one molecule in the continuum, at 55.34 mol/L.", "properties": "Charges, spins and Wiberg's bond orders are of ωB97M-V's orbitals in SMD, in intrinsic atomic orbitals that are built on the free atoms' Hartree–Fock orbitals. The frontier levels are that calculation's too, where the lowest empty one is often a diffuse state, and the dipole is about the centre of mass.", "tests": "Of 464 species that were searched again with twice the starts, 13 came out over 14 kJ/mol lower with outer waters, which is 2.5 powers of ten in a constant, and 13 as much higher. The largest fall was 25 kJ/mol. Of 925 searches of outer waters on ions that had several, 1 ended over 25 kJ/mol above their middle one, or the lower of two. Such a stray is left out, but wouldn't be noticed in a complex with a ligand, which nearly always has only one. In 189 reactions with no outer waters, ωB97M-V/def2-QZVPPD was 2.9 kJ/mol from the main method on average (4.2% of their free energies' mean size). In 189 reactions with no outer waters, ωB97M-V by Psi4 was 0.9 kJ/mol from the main method on average (1.3% of their free energies' mean size).", "runs": "The runs below include those on rival forms, whose warnings needn't apply to the forms that are used."}, "results": [{"model": "with 12 outer waters", "equation": "[Co(H₂O)₆]³⁺ + NO₃⁻ ⇌ [Co(NO₃)(H₂O)₅]²⁺ + H₂O", "known_error": "Against 553 binding constants that were measured, or follow from measured constants, ωB97M-V's values with 12 outer waters were 2.5 powers of ten off on average (50% of their mean size), with a mean error of +1.8. The other methods' average misses were: PBE0-D3(BJ) 3.3, r²SCAN-D4 2.9, CCSD(T) 2.5 (on 131). Between like-charged cases that differ only in the ion or the ligand, the 2741 changes were off by 67% of their measured mean size, and 92% of the 1754 of a power of ten or more had the right sign. Within one oxidation state, the 2708 changes were off by 67% of their measured mean size, and 92% of the 1736 of a power of ten or more had the right sign. The check of ωB97M-V, whose marks were 2 powers of ten, 50% and 85%, was missed. For the 270 with a ligand that we class, like this one, as binding by one donor, the mean error was +0.3, with a standard deviation of 1.9. For the 51 with this case's charges, the mean error was +0.3, with a standard deviation of 2.1. For the 2 with this ion, the mean error was +4.0. For the 27 with this ligand, the mean error was +0.6, with a standard deviation of 1.5.", "scatter": "Independent searches of one solute's outer waters scatter by about 6 kJ/mol, which here is a standard deviation of about 1.3 in the value.", "log₁₀ K of binding": {"ωB97M-V": 1.3, "PBE0-D3(BJ)": 2.3, "r²SCAN-D4": 3.3, "CCSD(T)": 3.5}, "agreement": "The 4 methods agree in sign, and span 2.2, or 169% of ωB97M-V's value. They share the structures and the model of the water, whose errors aren't in that spread."}, {"model": "with no outer waters", "equation": "[Co(H₂O)₆]³⁺ + NO₃⁻ ⇌ [Co(NO₃)(H₂O)₅]²⁺ + H₂O", "known_error": "Against 553 binding constants that were measured, or follow from measured constants, ωB97M-V's values with no outer waters were 9.3 powers of ten off on average (185% of their mean size), with a mean error of +9.3. The other methods' average misses were: PBE0-D3(BJ) 10.0, r²SCAN-D4 10.1, LC-ωPBE-D3(BJ) 10.4, CCSD(T) 9.1 (on 188). Between like-charged cases that differ only in the ion or the ligand, the 2741 changes were off by 121% of their measured mean size, and 93% of the 1754 of a power of ten or more had the right sign. Within one oxidation state, the 2708 changes were off by 120% of their measured mean size, and 93% of the 1736 of a power of ten or more had the right sign. The check of ωB97M-V, whose marks were 2 powers of ten, 50% and 85%, was missed. For the 270 with a ligand that we class, like this one, as binding by one donor, the mean error was +6.9, with a standard deviation of 5.1. For the 51 with this case's charges, the mean error was +10.5, with a standard deviation of 5.4. For the 2 with this ion, the mean error was +27.5. For the 27 with this ligand, the mean error was +2.0, with a standard deviation of 1.7.", "log₁₀ K of binding": {"ωB97M-V": 5.6, "PBE0-D3(BJ)": 6.1, "r²SCAN-D4": 8.1, "LC-ωPBE-D3(BJ)": 5.3, "CCSD(T)": 7.8}, "agreement": "The 5 methods agree in sign, and span 2.8, or 50% of ωB97M-V's value. They share the structures and the model of the water, whose errors aren't in that spread.", "in_another_continuum": {"ωB97M-V in C-PCM": 12.6}}], "free_energy's_parts_kJ_per_mol": {"ωB97M-V energy in a vacuum": -1283.0, "ωB97M-V SMD solvation": 1245.7, "B3LYP-D4 nuclear motion, with spin and symmetry": 5.4, "total with no outer waters": -32.0, "ωB97M-V change to the model with outer waters": 24.8, "total with 12 outer waters": -7.2}, "species": [{"species": "[Co(H₂O)₆]³⁺", "spin": "singlet", "spins_tried": ["singlet", "quintet"], "coordination_number": 6, "shape": "octahedral", "bonds_to_the_centre": [{"donor": "H₂O", "B3LYP-D4_lengths_Å": [1.91, 1.91, 1.911, 1.911, 1.911, 1.911], "ωB97M-V_bond_orders": [0.37, 0.37, 0.37, 0.37, 0.37, 0.36]}], "ωB97M-V_charges_e": {"Co": 1.54, "H₂O, on average": 0.24}, "most_positive_proton": {"on": "O", "ωB97M-V_charge_e": 0.46, "B3LYP-D4_bond_length_Å": 0.976}, "ωB97M-V_levels_eV": {"highest filled": -13.419, "lowest empty": -1.628}, "ωB97M-V_dipole_D": 0.04, "ωB97M-V_SMD_solvation_energy_kJ_per_mol": -2060.3, "CCSD_T1_diagnostic": 0.0243, "B3LYP-D4_zero_point_energy_kJ_per_mol": 414.8, "B3LYP-D4_symmetric_stretch_of_the_bonds_to_the_centre_cm⁻¹": 479, "symmetry_number": 24, "searched": {"relaxations by the learned potential": 660, "constitutions ranked by DFT": 13, "forms that DFT began to relax": 17}, "other_forms": [{"form": "[Co(H₂O)₆]³⁺", "spin": "quintet", "shape": "octahedral", "donors": {"H₂O": 6}, "free_energy_above_it_with_no_outer_waters_kJ_per_mol": {"ωB97M-V": 48.0, "PBE0-D3(BJ)": 7.3, "r²SCAN-D4": 40.2, "LC-ωPBE-D3(BJ)": 44.9}}], "its_clusters_with_outer_waters": [{"hydrogen_bonds_given_to_the_outer_waters": 12, "hydrogen_bonds_taken_from_them": 1, "ωB97M-V_charge_on_them_e": 1.0, "B3LYP-D4_bonds_to_the_centre_Å": {"H₂O": [1.903, 1.908, 1.917, 1.922, 1.932, 1.935]}, "ωB97M-V_chemical_potential_less_that_with_no_outer_waters_kJ_per_mol": -106.9}, {"hydrogen_bonds_given_to_the_outer_waters": 12, "hydrogen_bonds_taken_from_them": 2, "ωB97M-V_charge_on_them_e": 1.0, "B3LYP-D4_bonds_to_the_centre_Å": {"H₂O": [1.906, 1.911, 1.916, 1.928, 1.935, 1.939]}, "ωB97M-V_chemical_potential_less_that_with_no_outer_waters_kJ_per_mol": -105.2}, {"hydrogen_bonds_given_to_the_outer_waters": 12, "hydrogen_bonds_taken_from_them": 0, "ωB97M-V_charge_on_them_e": 1.06, "B3LYP-D4_bonds_to_the_centre_Å": {"H₂O": [1.906, 1.91, 1.916, 1.918, 1.925, 1.927]}, "ωB97M-V_chemical_potential_less_that_with_no_outer_waters_kJ_per_mol": -120.7}]}, {"species": "NO₃⁻", "spin": "singlet", "ωB97M-V_most_negative_donor's_charge_e": -0.6, "ωB97M-V_levels_eV": {"highest filled": -9.76, "lowest empty": 1.329}, "ωB97M-V_dipole_D": 0.0, "ωB97M-V_SMD_solvation_energy_kJ_per_mol": -255.6, "CCSD_T1_diagnostic": 0.0188, "B3LYP-D4_zero_point_energy_kJ_per_mol": 36.6, "symmetry_number": 6, "searched": {"relaxations by the learned potential": 132, "constitutions ranked by DFT": 1, "forms that DFT began to relax": 1}, "its_clusters_with_outer_waters": [{"hydrogen_bonds_given_to_the_outer_waters": 0, "hydrogen_bonds_taken_from_them": 5, "ωB97M-V_charge_on_them_e": -0.22, "ωB97M-V_chemical_potential_less_that_with_no_outer_waters_kJ_per_mol": 8.0}, {"hydrogen_bonds_given_to_the_outer_waters": 0, "hydrogen_bonds_taken_from_them": 5, "ωB97M-V_charge_on_them_e": -0.22, "ωB97M-V_chemical_potential_less_that_with_no_outer_waters_kJ_per_mol": 6.3}, {"hydrogen_bonds_given_to_the_outer_waters": 0, "hydrogen_bonds_taken_from_them": 6, "ωB97M-V_charge_on_them_e": -0.24, "ωB97M-V_chemical_potential_less_that_with_no_outer_waters_kJ_per_mol": 8.5}]}, {"species": "[Co(NO₃)(H₂O)₅]²⁺", "spin": "singlet", "spins_tried": ["singlet", "quintet"], "coordination_number": 6, "shape": "octahedral", "opposite_each_other": ["H₂O and H₂O", "H₂O and H₂O", "H₂O and O of NO₃"], "bonds_to_the_centre": [{"donor": "O of NO₃", "B3LYP-D4_lengths_Å": [1.9], "ωB97M-V_bond_orders": [0.41]}, {"donor": "H₂O", "B3LYP-D4_lengths_Å": [1.906, 1.915, 1.915, 1.921, 1.925], "ωB97M-V_bond_orders": [0.39, 0.36, 0.36, 0.34, 0.34]}], "ωB97M-V_charges_e": {"Co": 1.51, "NO₃": -0.64, "H₂O, on average": 0.22}, "most_positive_proton": {"on": "O", "ωB97M-V_charge_e": 0.459, "B3LYP-D4_bond_length_Å": 0.976}, "ωB97M-V_levels_eV": {"highest filled": -11.414, "lowest empty": -1.457}, "ωB97M-V_dipole_D": 18.71, "ωB97M-V_SMD_solvation_energy_kJ_per_mol": -1039.5, "CCSD_T1_diagnostic": 0.0275, "B3LYP-D4_zero_point_energy_kJ_per_mol": 387.7, "symmetry_number": 4, "searched": {"relaxations by the learned potential": 1232, "constitutions ranked by DFT": 42, "forms that DFT began to relax": 30}, "other_forms": [{"form": "[Co(NO₃)(H₂O)₅]²⁺", "spin": "quintet", "shape": "pentagonal bipyramidal", "donors": {"O of NO₃": 2, "H₂O": 5}, "free_energy_above_it_with_no_outer_waters_kJ_per_mol": {"ωB97M-V": 46.4, "PBE0-D3(BJ)": 8.1, "r²SCAN-D4": 30.3, "LC-ωPBE-D3(BJ)": 45.4}}], "B3LYP-D4_harmonic_wavenumbers_cm⁻¹": "59 63 71 126 134 142 167 195 202 218 226 234 251 266 280 289 346 380 440 464 473 513 523 631 637 684 686 736 783 787 808 814 816 841 864 928 1042 1313 1553 1579 1596 1597 1601 1608 3390 3677 3680 3683 3689 3717 3750 3752 3754 3754", "B3LYP-D4_atoms_Å": "Co 0.000 0.000 0.000; O 0.873 0.892 1.433; N 1.004 0.452 2.660; O 0.757 -0.725 2.924; O 1.388 1.266 3.479; O -1.596 -0.177 1.043; O 1.641 0.130 -0.979; O -0.829 -0.706 -1.587; O 0.466 -1.773 0.520; O -0.589 1.748 -0.536; H -2.256 0.508 0.822; H -2.045 -1.035 0.923; H 1.512 0.349 -1.921; H 2.241 0.809 -0.617; H -0.891 -1.680 -1.572; H -1.740 -0.383 -1.723; H 0.618 -1.735 1.498; H 1.310 -2.052 0.117; H -0.374 1.972 -1.461; H -0.190 2.450 0.013", "its_clusters_with_outer_waters": [{"hydrogen_bonds_given_to_the_outer_waters": 9, "hydrogen_bonds_taken_from_them": 1, "ωB97M-V_charge_on_them_e": 0.82, "B3LYP-D4_bonds_to_the_centre_Å": {"O of NO₃": [1.931], "H₂O": [1.903, 1.912, 1.914, 1.919, 1.927]}, "ωB97M-V_chemical_potential_less_that_with_no_outer_waters_kJ_per_mol": -87.5}], "the_first_cluster's_B3LYP-D4_atoms_Å": "Co 0.000 0.000 0.000; O 0.389 1.414 1.256; N 0.240 1.413 2.538; O -0.077 0.381 3.136; O 0.431 2.481 3.114; O -1.863 0.076 0.487; O 1.869 -0.078 -0.394; O -0.336 -1.251 -1.395; O 0.178 -1.462 1.230; O -0.302 1.393 -1.278; H -2.177 1.023 0.550; H -2.419 -0.350 -0.224; H 2.061 -0.388 -1.322; H 2.328 0.817 -0.292; H 0.202 -2.094 -1.369; H -1.308 -1.462 -1.488; H 0.117 -1.068 2.128; H 1.054 -1.952 1.170; H -0.040 1.114 -2.203; H 0.165 2.260 -1.096; O 1.353 -3.273 -1.509; H 1.785 -3.294 -0.619; H 1.083 -4.181 -1.713; O -0.696 4.468 1.255; H -1.454 3.868 1.072; H -0.223 4.021 1.980; O -2.473 0.210 -3.886; H -1.493 0.274 -3.908; H -2.716 -0.228 -4.715; O 2.359 -2.921 0.989; H 3.208 -2.454 1.029; H 2.420 -3.672 1.637; O 2.495 -4.962 2.762; H 2.608 -5.827 2.337; H 1.683 -5.052 3.286; O 3.058 2.235 -0.105; H 3.784 2.366 -0.735; H 2.359 2.882 -0.369; O 0.872 3.723 -0.798; H 0.318 4.102 -0.060; H 0.858 4.372 -1.517; O 2.325 -1.081 -2.855; H 3.228 -1.099 -3.207; H 2.108 -2.004 -2.591; O -2.933 -1.174 -1.586; H -2.915 -0.695 -2.454; H -3.604 -1.898 -1.643; O 0.319 0.594 -3.738; H 1.048 -0.048 -3.566; H 0.689 1.268 -4.329; O -4.797 -3.165 -1.750; H -5.429 -3.157 -1.014; H -4.406 -4.053 -1.723; O -2.739 2.607 0.682; H -3.131 2.871 -0.167; H -3.467 2.672 1.321"}], "run_times": ["a search by a learned potential (OrbMol-v2, with a cheap continuum), with single points by B3LYP-D4 in C-PCM water in PySCF, 7 runs (3 to 23 atoms): 18 to 493 s each on 8 vCPUs (AMD EPYC, Intel Xeon).", "relaxation of the likeliest forms by B3LYP-D4 in C-PCM water, in PySCF, 8 runs (17 to 22 atoms): 275 to 3,432 s each on 8 vCPUs (AMD EPYC, Intel Xeon).", "a search by a learned potential (OrbMol-v2, with a cheap continuum), with single points and forces by B3LYP-D4 in C-PCM water in PySCF, 6 runs (19 to 22 atoms): 164 to 756 s each on 8 vCPUs (AMD EPYC, Intel Xeon).", "relaxation of the likeliest forms by B3LYP-D4 in C-PCM water, in PySCF, 2 runs (3 to 4 atoms): 17 to 21 s each on 4 vCPUs (AMD EPYC).", "vibrations by B3LYP-D4 in C-PCM water, in PySCF, 2 runs (3 to 4 atoms): 5 to 14 s each on 4 vCPUs (AMD EPYC, Intel Xeon).", "def2-TZVPD single points in PySCF, in four functionals in SMD water, and in ωB97M-V also in C-PCM and a vacuum, 21 runs (3 to 22 atoms): 11 to 1,626 s each on 4 vCPUs (AMD EPYC, Intel Xeon).", "vibrations by B3LYP-D4 in C-PCM water, in PySCF, 4 runs (19 to 20 atoms): 277 to 582 s each on 16 vCPUs (AMD EPYC).", "a search of outer waters by a learned potential (OrbMol-v2, with a cheap continuum), 7 runs (40 to 56 atoms): 620 to 1,652 s each on 32 vCPUs (AMD EPYC).", "relaxation with outer waters by B3LYP-D4 in C-PCM water, in PySCF, 7 runs (40 to 56 atoms): 320 to 1,280 s each on 16 vCPUs (AMD EPYC, Intel Xeon).", "vibrations with outer waters by B3LYP-D4 in C-PCM water, in PySCF, 12 runs (40 to 56 atoms): 1,091 to 2,564 s each on 32 vCPUs (AMD EPYC, Intel Xeon).", "def2-TZVPD single points in PySCF, in three functionals in SMD water, 3 runs (55 atoms): 1,227 to 1,646 s each on 16 vCPUs (AMD EPYC).", "def2-TZVPD single points in PySCF, in three functionals in SMD water, 3 runs (40 atoms): 1,095 to 1,129 s each on 8 vCPUs (Intel Xeon).", "a search by a learned potential (OrbMol-v2, with a cheap continuum and a closed-shell stand-in for the centre), with single points and forces by B3LYP-D4 in C-PCM water in PySCF (20 atoms): 733 s on 8 vCPUs (AMD EPYC).", "def2-TZVPD single points in PySCF, in three functionals in SMD water (56 atoms): 950 s on 32 vCPUs (AMD EPYC)."]}